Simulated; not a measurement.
{"formula": "La3Cu2Au4", "space_group": "C2/m", "property": "optical response and colour of a metal", "method": {"name": "r²SCAN", "program": "dft", "known_error": "In our tests on 21 metals, its reflectance near 633 nm missed the measured one by 4 percentage points in the median, but by 19 to 28 in copper, TiN and AuAl₂, and in an earlier test by 38 in VN."}, "notes": ["The spectrum is that of independent particles, without local fields or spin–orbit coupling. The free electrons' damping isn't calculated, but taken as 0.1 eV. The transitions between bands are smeared by 0.1 eV, and their lifetimes, which would smooth peaks and dips, are left out.", "A reflectance is a flat surface's at normal incidence, and the colour is that of its mirror reflection in daylight. They and ε are means over polarisations. The film is free-standing and has that mean ε, and the sunlight is AM1.5G. The sphere is far smaller than the wavelength, and a value for a range is a mean over photon energy.", "r²SCAN puts the filled d bands of Cu and Au too high, so any transitions from them begin too low, in a true metal by some tenths of an eV. r²SCAN misplaces the f levels of La, so the transitions from or to them are unreliable.", "The lowest plasmon is taken as the first energy at which ε₁ rises through zero with an ε₂ under 2, or under 5 if that zero is sharp. The strongest peak of energy loss can lie far higher. Over 8 eV ε₁ often grazes zero, so the plasmon can be many eV wide, and another zero could have counted. Its energy hasn't been tested against measurement."], "structure": {"cell": {"a": 11.072, "b": 4.56, "c": 8.841, "beta": 110.73}, "sites": [["La", "2a", 0, 0, 0], ["La", "4i", 0.3339, 0, 0.3344], ["Cu", "4i", 0.3906, 0, 0.7176], ["Au", "4i", 0.0604, 0, 0.3831], ["Au", "4i", 0.2849, 0, 0.9329]], "relaxed_in": "r²SCAN", "starting_structure": "a calculated one from the Alexandria database"}, "values": {"unscreened_plasma_energy_of_free_electrons_eV": 4.62, "least_unscreened_plasma_energy_over_polarisations_eV": 3.91, "polarisation_of_plasmon_and_onset": "in the direction in which the crystal conducts best", "lowest_plasmon_eV": 11.48, "interband_onset_eV": null, "reflectance_percent": {"450 nm": 44, "550 nm": 46, "633 nm": 71, "650 nm": 73}, "permittivity_at_633_nm": {"ε1": -9.2, "ε2": 6.8}, "interband_ε2": {"0.5 eV": 60, "0.75 eV": 48, "1 eV": 39, "1.25 eV": 34, "1.5 eV": 20, "2 eV": 6.2, "3 eV": 7.1, "5 eV": 6.7}, "plasmonic_quality_−ε1/ε2_at_633_nm": 1.3, "colour_CIELAB": {"L*": 77, "a*": 14, "b*": 9, "C*": 17}, "sunlight_absorbed_by_an_opaque_piece_percent": 35, "daylight_through_a_10_nm_film_percent": 49, "width_of_hyperbolic_range_eV": 0.0, "absorption_of_a_small_sphere_in_water_um2_per_um3": {"400 to 700 nm": 30, "700 to 1350 nm": 3.8}, "mean_interband_ε2_from_800_to_2500_nm": 40}, "ground_state": {"method": "r²SCAN", "program": "dft", "energy_above_hull_meV_per_atom": 0, "magnetic_order": "none"}, "notes_on_the_results": {"notes": ["The free electrons' plasma energy is 4.62 eV (4.9 along b, 4.9 at 24° from c and 3.9 at 45° from a). The plasmon is given for light polarised in the direction in which the crystal conducts best. That polarisation's ε₁ first rises through zero at 3.33 eV, but with an ε₂ of 6.7 that is too damped to count as a plasmon. The lowest zero that is sharp, or has little loss, is the plasmon at 11.48 eV.", "Up to 8 eV, the mean ε₂ of the transitions between bands has local peaks of 8.6 at 2.6 eV and 7.5 at 6.0 eV. For light polarised in the direction in which the crystal conducts best, the ε₂ of the transitions between bands is already over 1 at 0.3 eV, the lowest energy that is looked at, so no onset is given. A clear window, in which it stays under 1 just above the plasmon, is looked for only where the plasmon lies under 5 eV.", "At 633 nm, depending on the polarisation, the reflectance runs from 65 to 74%, a contrast of 9 points.", "Between 0.5 and 5 eV, a small sphere of it in water absorbs with its most prominent peak at 2.20 eV, where its cross-section for each volume is 37 μm² per μm³ and ε is −4.3 + 5.8i for the polarisation that absorbs most. By 5 eV that cross-section has risen further, to 61. The sphere's plasmon needs ε₁ near −3.5 and a small ε₂.", "From 4.36 eV to 5.97 eV, ε₁ is negative for one polarisation and positive for another, and that is the widest of several such stretches. But to count as hyperbolic it has to be larger in size than ε₂ in both, and no such range is 0.05 eV wide. Within that stretch it comes nearest at 4.56 eV, where ε is −2.0 + 6.4i along b and 2.0 + 5.6i at 48° from a."]}, "run_times": {"this_property": ["r²SCAN single point with independent-particle optics (9 atoms, 288 k-points, 170 bands, k·p interpolation between the k-points): 3.0 min on 4 vCPUs (AMD EPYC)."]}}